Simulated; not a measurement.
{"formula": "RhGe4P4", "space_group": "P1", "property": "plasma frequency and Fermi velocity", "method": {"name": "r²SCAN", "program": "The DFT code and BoltzTraP2 26.3.1", "known_error": "In our tests on 28 metals, its plasma frequencies missed the measured ones by 13% in the median and were mostly too high, most of all in the magnets Fe and FeSn, at 1.7 and 2.6 times the measured."}, "notes": ["BoltzTraP2 interpolated the bands from 703 irreducible k-points. The sums over the Fermi surface are at 300 K, without spin–orbit coupling. The plasma frequency is Drude's, unscreened. All electrons are taken to have one mean free path λ, which isn't calculated. Correlations that make electrons heavier are left out."], "values": {"plasma_frequency_eV": 3.1, "rms_fermi_velocity_1e5_m_per_s": 4.41, "resistivity_times_mean_free_path_1e-16_ohm_m2": 25.1, "lowest_plasma_frequency_eV": 2.61, "highest_plasma_frequency_eV": 3.57, "resistivity_times_mean_free_path_along_best_axis_1e-16_ohm_m2": 20.8, "resistivity_times_mean_free_path_along_worst_axis_1e-16_ohm_m2": 32.6}, "structure": {"cell": {"a": 5.126, "b": 5.859, "c": 6.358, "alpha": 84.93, "beta": 68.49, "gamma": 70.4}, "sites": [["Rh", "1a", 0, 0, 0], ["Ge", "1a", 0.2359, 0.3349, 0.4261], ["Ge", "1a", 0.355, 0.5805, 0.8817], ["Ge", "1a", 0.669, 0.7638, 0.2254], ["Ge", "1a", 0.8382, 0.9659, 0.6856], ["P", "1a", 0.1566, 0.0086, 0.3105], ["P", "1a", 0.3286, 0.2146, 0.7624], ["P", "1a", 0.6328, 0.3939, 0.1181], ["P", "1a", 0.7646, 0.6328, 0.5656]], "relaxed_in": "r²SCAN", "starting_structure": "a calculated one from the Open Quantum Materials Database"}, "ground_state": {"method": "r²SCAN", "program": "dft", "energy_above_hull_meV_per_atom": 81, "magnetic_order": "none"}, "notes_on_the_results": {"notes": ["The plasma frequency is 3.57 eV at 23° from [1−1−1], 3.04 at 4° from [101] and 2.61 at 8° from [11−1], with a root mean square of 3.10. On their own k-mesh, these sums have 0.35 states per eV and atom at the Fermi level.", "The resistivity times λ is 20.8 × 10⁻¹⁶ Ω m² at 14° from [1−1−1], 24.7 at 7° from [101] and 32.6 at 7° from [11−1], with a harmonic mean of 25.1."]}, "run_times": {"this_property": ["r²SCAN single point with band energies, 3 runs (9 atoms, 288 k-points): from 18 s (bands at 244 k-points) to 30 s (bands at 703 k-points) on 16 vCPUs, summing to 73 s.", "BoltzTraP2, band interpolation and Boltzmann transport, 2 runs (9 atoms, 3 bands): 3 s (244 irreducible k-points) and 4 s (703 irreducible k-points) on 4 vCPUs (AMD EPYC).", "Together these used 20 vCPU-minutes."]}}